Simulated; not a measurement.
{"formula": "SnON", "space_group": "C2/m", "property": "orbital make-up of the electronic states", "method": {"name": "r²SCAN+rVV10, with Löwdin's projections of the states", "program": "our DFT code", "known_error": "In our tests on 61 crystals, our DFT code and VASP agreed within 0.05 eV on a centre and 1 point on a share nine times in ten, but another choice of orbitals often changes a share by 10 to 60% of itself, and typically moves a centre by 0.1 eV, or by 0.3 for an early metal's d and 0.7 for a metal's p."}, "notes": ["Our DFT code projects the states on free atoms' orbitals, made orthogonal by Löwdin's method, and our own script averages over energy, so counts and shares are approximate.", "A shell's centre is the mean energy of the middle 80% of its filled states, over all its element's atoms, and its marks are the means around their 10% and 90% points. Its count includes its share of the bonds, so a formally empty shell has one too.", "What a shell has below the lowest energy that is counted, as in the 2s bands of N, O and F, is left out, so its count can be short.", "Energies are from the valence-band top, and states are counted down to −12 eV, or −17 for Sn 5s. A shell may have gaps between its marks, so its centre is a mean and needn't be a level. Weight in a distant band can pull a mark far out, and the centre too.", "The shares of the highest filled and the lowest empty state are means over any states that are degenerate with them. Those within 0.3 eV can differ, since a flatter band nearby can outweigh that state.", "The rest of the states lies in shells that aren't named, such as most elements' outer s, or in no orbital, as between the atoms.", "These states are calculated without spin–orbit coupling, which would split Sn 5p.", "The remaining notes are on the crystal's structure and ground state.", "The gap in r²SCAN+rVV10 is typically 20 to 30% too narrow, by our tests."], "caution": "The crystal's structure or ground state is in some doubt; see the notes after the results.", "structure": {"cell": {"a": 5.148, "b": 4.528, "c": 9.76, "beta": 100.51}, "sites": [["Sn", "4i", 0.3683, 0, 0.1439], ["O", "4i", 0.2516, 0, 0.923], ["N", "4i", 0.0489, 0, 0.5548]], "relaxed_in": "r²SCAN+rVV10", "starting_structure": "a calculated one from the Alexandria database"}, "values": {"filled_shells": {"Sn 5s": {"electrons_per_atom": 1.6, "centre_eV": -4.22, "lower_mark_eV": -7.4, "upper_mark_eV": -0.4}, "Sn 5p": {"electrons_per_atom": 1.3, "centre_eV": -2.79, "lower_mark_eV": -6.0, "upper_mark_eV": -0.3}, "O 2p": {"electrons_per_atom": 5.0, "centre_eV": -3.47, "lower_mark_eV": -6.6, "upper_mark_eV": -0.8}, "N 2p": {"electrons_per_atom": 3.0, "centre_eV": -6.74, "lower_mark_eV": -8.6, "upper_mark_eV": -5.5}}, "shares_within_0.3_eV_of_the_valence_band_top_percent": {"O 2p": 38, "Sn 5s": 33, "Sn 5p": 26, "N 2p": 1, "the rest": 2}, "shares_within_0.3_eV_of_the_conduction_band_bottom_percent": {"Sn 5p": 42, "N 2p": 39, "O 2p": 7, "Sn 5s": 2, "the rest": 11}, "shares_of_the_highest_filled_state_percent": {"O 2p": 39, "Sn 5s": 34, "Sn 5p": 26, "the rest": 1}, "shares_of_the_lowest_empty_state_percent": {"Sn 5p": 57, "N 2p": 21, "O 2p": 6, "Sn 5s": 1, "the rest": 15}}, "ground_state": {"method": "r²SCAN+rVV10", "program": "our DFT code", "energy_above_hull_meV_per_atom": 148, "magnetic_order": "none"}, "notes_on_the_results": {"notes": ["The remaining notes are on the crystal's structure and ground state.", "The crystal's relaxation moved far from the starting structure."]}, "run_times": {"this_property": ["Our DFT code, r²SCAN+rVV10 single point with density of states (6 atoms, 192 k-points, 1,734-point k-mesh for the density of states): 12 s on 16 vCPUs (AMD EPYC)."]}}